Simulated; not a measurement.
{"formula": "SrCa4P8", "space_group": "C2/m", "property": "point defect", "of": {"defect": "Sr vacancy"}, "method": {"name": "HSE06 supercell at one k-point, with the atoms held where r²SCAN left them after a search in PBEsol, and corrected for its size", "program": "VASP 6.6.1, with our DFT code for the band gap and the permittivities, and pydefect 0.10.1 for the correction"}, "notes": ["Charges from +2 to −2 were calculated, in a supercell of 52 atoms whose images lie 11.0 Å apart. There, at one mean-value k-point, away from Γ, VASP relaxed eleven defect structures with PBEsol, and then, with r²SCAN, the best at each charge that the defect held. A relaxation stops, often at its first step in the second functional, once it is predicted to gain under 4 meV more in the first or 8 meV in the second, and that gain is counted. One that runs out of steps may have up to 50 meV left. The size correction (after Kumagai and Oba) uses a static permittivity of 14.0 to 15.9 by axis.", "Each charge's spin was chosen at a k-point that splits degenerate levels, and in PBEsol unless another came close there, so a higher one may be the true one.", "The remaining notes are on the crystal's structure and ground state.", "The gap in r²SCAN is typically 20 to 30% too narrow, by our tests."], "caution": "Some of these results are doubtful; see the notes after them.", "structure": {"cell": {"a": 6.993, "b": 11.929, "c": 7.545, "beta": 107.18}, "sites": [["Sr", "2a", 0, 0, 0], ["Ca", "4g", 0, 0.3262, 0], ["Ca", "4h", 0, 0.1645, 0.5], ["P", "4i", 0.2805, 0, 0.7425], ["P", "4i", 0.4486, 0, 0.3386], ["P", "8j", 0.2221, 0.3453, 0.7332]], "relaxed_in": "r²SCAN", "starting_structure": "a calculated one, made by putting other elements into a structure from the Materials Project or the Crystallography Open Database and relaxing it with the learned potential PET-OMat"}, "values": {"host_band_gap_eV": 1.87, "stable_charges": null, "transition_levels": [{"charges": "0/-2", "above_valence_band_eV": null, "below_conduction_band_eV": null}]}, "ground_state": {"method": "r²SCAN", "program": "our DFT code", "energy_above_hull_meV_per_atom": 7, "magnetic_order": "none"}, "notes_on_the_results": {"notes": ["VASP then ran HSE06 on two of the defect's structures and on the perfect cell, with the atoms held. Those are the states that were stable in r²SCAN or might become so, and the hybrid hasn't tested any other charge. The valence-band top is the perfect cell's highest level, moved by r²SCAN's step from its k-point to the true top, and the gap of 1.9 eV is HSE06's by our DFT code.", "The study in r²SCAN has these doubts. A separate search, for the crystal's doping limits, found this defect lower, with a formation energy at the valence-band top of 3.29 eV at a charge of −1. So which charges are stable isn't settled, nor is any level or energy that this undercuts. Two or more of the vacancy's holes can bond the anions around it in many ways, and the search began from few of those. In our tests on cations' vacancies a wider one lowered some states by over 1 eV, and changed the stable charges of 25 of 38, mostly by adding a positive one low in the gap. So at the charges that hold that many holes the energy may be too high, and a stable charge or a level may be missing or wrong. Whether a charge more positive than −1 is stable isn't known, since that turns on an energy that this method can't give. The hybrid ran only on its structures, so a level beside a charge of 0, −1 and −2 isn't settled here either.", "As the Fermi level rises through the gap, the defect's charge seems to go from 0 to −2. (0/−2) isn't settled: at a charge of −1, its hole might trap itself in so polar a crystal, and no distortion that would trap it was calculated. Whatever that state's energy, the charges 0 and −2 cross 0.50 eV above the valence-band top and 1.37 eV below the conduction-band bottom. The charge of 0 may not be stable at all, since the state at a charge of −1 may lie lower. No positive state was found to be stable in the gap.", "Counting from the valence-band top, the study from r²SCAN's energies, in the same gap, has (0/−2) unsettled at 0.42 eV. Not all of that study's levels are settled.", "At a charge of 0, with two unpaired electrons and 75% of the atoms' spin on four P, its 8 nearest P (at first 2.99 to 3.41 Å away) move about 0.05 Å inwards. At a charge of −2, its 8 nearest P (at first 2.99 to 3.41 Å away) move by under 0.05 Å on average."], "on_the_method": {"known_error": "This sort of defect wasn't checked systematically, but donors' levels deeper than 0.1 eV were 0.3 eV from measured ones on average, and anion vacancies' 0.5 eV."}}, "run_times": {"this_property": ["Our DFT code, r²SCAN single point (13 atoms, 32 k-points): 6 s on 4 vCPUs (AMD EPYC).", "Our DFT code, HSE06 single point with band energies (13 atoms, 63 k-points, bands at 6 k-points): 4.2 min on 16 vCPUs (AMD EPYC).", "Our DFT code, r²SCAN single point with band energies (13 atoms, 63 k-points, bands at 4 k-points): 9 s on 4 vCPUs (AMD EPYC).", "Our DFT code, r²SCAN DFPT Γ-point phonons, permittivity and Born charges with their ground state (13 atoms, 84 k-points, further k-points of its own for the field's response): 66 s on 16 vCPUs (AMD EPYC).", "pydefect, finite-size charge corrections, 12 runs: 2 to 3 s each on 4 vCPUs, summing to 31 s.", "Its runs, timed or not, include those on the perfect crystal, and the semilocal search for the defect's structures."]}}